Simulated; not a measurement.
{"defect": "a vacancy of Si", "passivant": "3 H", "place": "3.1 Å into the Si from interface 1, the upper (001) face of Si under HfSiO₄", "stack": "HfSiO₄ on Si(001)", "series": ["H at one Si vacancy (at Si87, a vacancy of Si) in a stack of HfSiO₄ on Si(001), by the number of passivating atoms"], "model": "The clean cell has 234 atoms and is 10.9 × 10.9 Å in the plane. It repeats 17 Å of Si and 16 Å of amorphous HfSiO₄, with no vacuum. The cell is a periodic stack of 17 Å of Si(001), at its own r²SCAN lattice in the plane, and 16 Å of amorphous HfSiO₄, of about 5.5 g/cm³. The channel's two faces have 24 Si–O and 4 Si–H bonds, and 2 Si–Si between their own atoms. The film has just enough oxygen to close every shell. The learned potentials NEP89 and PET-MAD melted the film and cooled it over about 160 ps, with restraints that kept the faces' chosen bonds, the layers and a small dipole, and kept it from crystallising. It was chosen from several such quenches for a clean gap and a weak field in the channel, in r²SCAN. r²SCAN made and undid 24 defects in it, to let it settle, and relaxed its atoms and its period. A real interface has many local structures, and this is only one model.", "method": "Plane-wave PAW DFT in our DFT code, with waves that fade out about a cutoff of 510 eV and end at 561, the one k-point (¼, ¼, ¼) and 0.01 eV of Gaussian smearing. The meta-GGA r²SCAN and the screened hybrid HSE06 each relaxed all the atoms, at a fixed lattice. The learned potential PET-MAD, which knows no charge, relaxed 70 starts of the bare defect and 60 with the passivant, and proposed their forms. Rough neutral single points, and then the relaxed states' orbitals, suggested which charges could be stable with the Fermi level between about -0.3 and 1.4 eV on HSE06's scale below. No charge past ±4 was tried, nor past ±2 in a cell that differs from the clean one only by an O atom or an added H. r²SCAN relaxed the likeliest forms, and any that were built by rule, with the charge +2, +1, 0, −1, −2, −3 or −4 when bare and +3, +2, +1, 0 or −1 with the passivant. In each charge that the bare defect or the passivated one held, it also relaxed any new form among the lowest two that another learned potential found from those forms and 32 or more distortions. For the bare and the passivated defect that search had two rounds, whose starts and forms are counted together, repeats included. The second had more and other distortions, and handed up to twice as many forms to r²SCAN. HSE06 relaxed the lowest of them, and further starts. Each charge's lowest state was then solved again with a free spin and a search for lower electronic states. A charge counts only if it stays at the defect, and its periodic images are removed by this study's own solution of Komsa and Pasquarello's model for layered dielectrics. The single points are only of the charges that HSE06 holds. So small a cell can't show a shallow level. A layer's band edges are calculated apart, in the same functional on a k-mesh, and lined up by the potential at its inner atoms. They are the bulk material's, and lack a thin layer's confinement, though a monolayer's are those of the lone sheet. A crystal's have r²SCAN's shift from spin–orbit coupling, which nothing else has, and a glass's lie in the tails of its bands. No energy has vibrations or temperature.", "known_errors": "Against 10 measured activation energies of H₂'s reaction with dangling bonds and of the H's loss, with zero-point terms, HSE06 was 0.35 eV off on average (16% of their size). That missed our marks, but beat predicting no change between like cases. The others' mean misses were: HISS 0.36 eV (17%), r²SCAN 0.39 eV (18%). At the Si and Ge of a channel, its barriers counted from H₂ in the gas were on average 0.33 eV too low (21%), and its energies to free an H atom 0.48 eV too high (18%). Some of the measured barriers count from H₂ dissolved in the oxide, which could move that first error by 0.1 eV (6%) either way. Those are all in Si, SiGe, SiC or SiO₂, and no other material's, passivant's or step's energy was checked. r²SCAN's anharmonic X–H stretches were on average 2.6% from 12 measured ones, some of them on free surfaces. That failed our check, as it did no better between like cases than predicting no change. Against 10 measured levels of dangling bonds at Si and SiC under SiO₂, HSE06 was 0.58 eV off on average (28% of the gap). That failed our check, as it did no better between like cases than predicting no change. On Si its +1/0 levels were on average 0.31 eV too low (28%), and its 0/−1 levels 0.13 eV too high (12%). On SiC those of a C adatom over a second-layer C, which may not be the measured centre, were 2.01 eV too high (62%). Against 46 measured levels of main-group defects in bulk crystals, placed in the middle of such stacks' channels, HSE06 gave a value for 43, and was 0.13 eV off on average (7% of the gap). That missed our marks, but beat predicting no change between like cases. Against 24 measured levels of transition metals placed likewise, HSE06 was 0.18 eV off on average (13% of the gap). That passed our check. Against 9 measured levels in insulators, which are less surely assigned, HSE06 gave a value for 7, and was 0.54 eV off on average (8% of the insulator's calculated gap), mostly too low. That missed our marks, but beat predicting no change between like cases. Against 36 measured valence offsets at insulators, HSE06 was 0.73 eV off on average (36% of their size), mostly too low. That missed our marks, but beat predicting no change between like cases. HSE06's isotropic hyperfine couplings were a median of 22% from 9 measured ones. That missed our marks, but beat predicting no change between like cases. A 4×4 k-mesh moved r²SCAN's formation energies of seven defects by up to 0.03 eV (about 1%) in a stack on Si that is 12 Å wide, and a Si vacancy's by 0.18 eV (about 5%) in one of 11 Å. The search for forms had one round unless the method says two, and it can miss a lower one, above all in a glass. After one round, a harder search put some charge over 0.1 eV lower in r²SCAN in 18 of 70 random defects, by 0.55 eV on average (19% of those formation energies) and up to 1.3. After two, a third round did so in 8 of 50 others, by 0.47 eV on average (23% of those formation energies) and up to 1.0. A state with fewer than two unpaired electrons had our DFT code's light search for lower electronic states, and its standard one lowered none of 180 such states. In 139 defects, VASP's r²SCAN levels on the same structures differed by 0.02 eV on average (0.8% of the first layer's HSE06 gap). In 73 cases drawn at random, a wider search from another seed found a passivated form over 0.1 eV lower in r²SCAN for 21, by up to 3.44 eV (74% of its binding energy). In 69 cases, VASP's r²SCAN binding energy on the same structures differed by 0.03 eV on average (0.5%).", "notes": ["The lone interstitial: In HSE06's charge +1 it brings the new bonds Si44–H235 and Si55–H235. In HSE06's charge −1 it brings the new bond Si44–H235.", "Bare: In r²SCAN charge −2 lies 0.35 eV lower, by its relaxation alone, once the defect has moved to a site nearby, which isn't counted here.", "Bare: In HSE06 these atoms have left their sites in the clean stack, by up to 2.2 Å: in charge 0 and −1, Si92 and Si103. The energies and levels of such a charge include that rearrangement.", "Bare: In HSE06's charge 0 and −1 one of the stack's own H atoms has left its bond (Si103–H114), which makes another defect. Its energy and levels include that reaction.", "Bare: At a level outside the gap of Si, one of the two charges would in time give its carrier to those bands. It stays at the defect here, since this thin cell's gap is wider or its own atoms hold it.", "Bare: In a separate study of the same states, a cell of twice the area moved HSE06's level 0/−1 by +0.12 eV (11% of the gap). So the levels aren't converged to better than that."], "conventions": "Edges, levels and orbitals count from each functional's own valence edge of Si, where that layer comes nearest to the bare defect, though a lone interstitial inside that layer counts from the edge at its own place. A built-in field makes that edge vary with depth, which moves any energy that changes the charge. A binding energy is what it takes to remove the passivant, and a reaction energy is negative where passivation gives energy off. An energy at an edge or at mid-gap has the Fermi level there in Si, and each defect in its lowest held charge. Atoms keep their numbers in the clean stack, added ones follow those, and z runs across the layers. Each near atom is at its periodic image nearest the defect, so a bond may cross the cell's edge. An IAO charge is an atom's charge in our DFT code's intrinsic atomic orbitals.", "band_edges_eV": {"HSE06": {"Si": {"valence": 0.0, "conduction": 1.13}, "amorphous HfSiO₄": {"valence": -2.79, "conduction": 3.11}}, "HISS": {"Si": {"valence": 0.0, "conduction": 1.41}, "amorphous HfSiO₄": {"valence": -3.2, "conduction": 3.54}}, "TASK": {"Si": {"valence": 0.0, "conduction": 1.0}, "amorphous HfSiO₄": {"valence": -2.54, "conduction": 3.18}}, "r²SCAN": {"Si": {"valence": 0.0, "conduction": 0.76}, "amorphous HfSiO₄": {"valence": -2.24, "conduction": 2.51}}, "G₀W₀ from HSE06, in the bulk crystal, on HSE06's scale, with no like correction to the defect's levels": {"known_error": "G₀W₀'s edges aren't shown to be better than the hybrids'. It has no vertex terms or vibrations, its gap of Si is 1.41 eV, or 26% over the 1.12 measured at room temperature, and a start from r²SCAN made seven crystals' gaps 6 to 15% narrower.", "Si": {"valence": -0.55, "conduction": 0.86}}}, "binding_energy_eV": {"against 3 free H atoms": {"with both in charge 0": {"HSE06": 7.46, "HISS": 7.75, "r²SCAN": 7.73}, "with both in charge −1": {"HSE06": 7.86, "HISS": 8.17, "r²SCAN": 8.03}, "at the valence edge": {"HSE06": 7.71, "HISS": 8.11, "r²SCAN": 7.81}, "at mid-gap": {"HSE06": 7.46, "HISS": 7.75, "r²SCAN": 7.73}, "at the conduction edge": {"HSE06": 7.63, "HISS": 7.88, "r²SCAN": 7.76}}, "against 3 separate atoms of interstitial H, as found at one place 7.9 Å into the Si": {"at the valence edge, where HSE06 gives that the charge +1": {"HSE06": 3.53, "r²SCAN": 3.99}, "at mid-gap, where HSE06 gives that the charge +1": {"HSE06": 4.96, "r²SCAN": 5.06}, "at the conduction edge, where HSE06 gives that the charge −1": {"HSE06": 4.73, "r²SCAN": 5.0}}}, "reaction_energy_at_mid-gap_eV": {"exchanging atoms with H₂ molecules": {"HSE06": -0.66, "HISS": -0.96, "r²SCAN": -0.73}}, "effect on the gap of Si": {"bare, it is neutral across the gap; with the passivant, it has a deep level in the gap": ["HSE06", "HISS", "TASK", "r²SCAN"]}, "lowest_held_charges_as_the_Fermi_level_rises_through_that_gap": {"bare": {"HSE06": ["0"], "HISS": ["0"], "TASK": ["0"], "r²SCAN": ["0"]}, "passivated": {"HSE06": ["+1", "0", "−1"], "HISS": ["+1", "0", "−1"], "TASK": ["+1", "0", "−1"], "r²SCAN": ["+1", "0", "−1"]}}, "charge_transition_levels_eV": {"passivated": {"+1/0": {"HSE06": 0.26, "HISS": 0.36, "TASK": 0.07, "r²SCAN": 0.07}, "0/−1": {"HSE06": 0.95, "HISS": 1.27, "TASK": 0.87, "r²SCAN": 0.73}}}, "agreement_of_the_functionals": {"spread_of_the_binding_energy_at_mid-gap": "0.29 eV, or 4% of HSE06's binding energy", "all_give_the_reaction_with_the_elements_one_sign": true}, "bare_at_mid-gap_in_HSE06": [{"charge": "0", "net_spin_moment_mu_B": 0, "atoms": [{"atom": "Si76", "bonds_angstrom": {"Si68": 2.342, "Si82": 2.349, "Si69": 2.385, "Si92": 2.416}, "bond_angles_degrees": [93.3, 103.1, 109.2, 109.7, 115.5, 125.1], "iao_charge": 0.01, "iao_charge_in_the_clean_stack": 0.0}, {"atom": "Si92", "bonds_angstrom": {"Si103": 2.283, "Si79": 2.373, "Si76": 2.416, "Si84": 2.522}, "bond_angles_degrees": [103.8, 108.1, 108.3, 110.4, 111.1, 114.6], "iao_charge": 0.0, "iao_charge_in_the_clean_stack": -0.09}, {"atom": "Si79", "bonds_angstrom": {"Si71": 2.315, "Si88": 2.343, "Si92": 2.373, "Si72": 2.395}, "bond_angles_degrees": [94.4, 105.0, 110.3, 110.9, 112.8, 123.4], "iao_charge": 0.0, "iao_charge_in_the_clean_stack": 0.01}, {"atom": "Si95", "bonds_angstrom": {"Si101": 2.332, "Si104": 2.344, "Si86": 2.404, "Si103": 2.429}, "bond_angles_degrees": [60.0, 88.1, 116.8, 121.0, 122.0, 128.1], "iao_charge": -0.17, "iao_charge_in_the_clean_stack": -0.12}, {"atom": "Si100", "bonds_angstrom": {"O111": 1.627, "O105": 1.732, "Si103": 2.406, "Si91": 2.46}, "bond_angles_degrees": [93.3, 94.3, 104.1, 114.0, 119.4, 127.5], "iao_charge": 0.99, "iao_charge_in_the_clean_stack": 1.0}, {"atom": "Si93", "bonds_angstrom": {"H114": 1.495, "Si88": 2.369, "Si85": 2.384, "Si102": 2.416}, "bond_angles_degrees": [100.9, 103.7, 106.4, 108.1, 113.8, 122.5], "iao_charge": 0.0, "iao_charge_in_the_clean_stack": -0.1}, {"atom": "Si103", "bonds_angstrom": {"Si92": 2.283, "Si104": 2.387, "Si100": 2.406, "Si95": 2.429}, "bond_angles_degrees": [58.3, 100.4, 105.7, 115.1, 129.1, 130.5], "iao_charge": -0.14, "iao_charge_in_the_clean_stack": 0.06}, {"atom": "H114", "bonds_angstrom": {"Si93": 1.495}, "iao_charge": -0.07, "iao_charge_in_the_clean_stack": -0.05}], "distances_across_the_defect_angstrom": {"Si92–Si79": 2.37, "Si76–Si92": 2.42, "Si76–Si79": 3.77, "Si92–Si95": 3.98, "Si76–Si95": 4.45, "Si79–Si95": 4.69}, "new_bonds_angstrom": {"Si76–Si92": 2.42, "Si79–Si92": 2.37, "Si93–H114": 1.5, "Si95–Si103": 2.43, "Si100–Si103": 2.41}, "broken_bonds_angstrom": {"Si92–Si100": 3.6, "Si93–Si103": 4.3, "Si103–H114": 3.24}, "largest_move_of_a_host_atom_angstrom": {"within 5 Å": 2.23, "beyond": 0.42}, "included_correction_for_periodic_images_eV": 0.0}], "passivated_in_HSE06": [{"charge": "+1", "net_spin_moment_mu_B": 0, "atoms": [{"atom": "H235", "bonds_angstrom": {"Si92": 1.501}, "iao_charge": -0.1}, {"atom": "H236", "bonds_angstrom": {"Si79": 1.487}, "iao_charge": -0.09}, {"atom": "H237", "bonds_angstrom": {"Si95": 1.5}, "iao_charge": -0.09}, {"atom": "Si76", "bonds_angstrom": {"Si82": 2.306, "Si69": 2.309, "Si68": 2.319}, "bond_angles_degrees": [115.3, 115.8, 120.8], "iao_charge": 0.2, "iao_charge_in_the_clean_stack": 0.0}, {"atom": "Si92", "bonds_angstrom": {"H235": 1.501, "Si103": 2.345, "Si84": 2.363, "Si100": 2.364}, "bond_angles_degrees": [93.6, 97.3, 110.9, 112.2, 116.9, 121.2], "iao_charge": 0.01, "iao_charge_in_the_clean_stack": -0.09}, {"atom": "Si79", "bonds_angstrom": {"H236": 1.487, "Si71": 2.326, "Si72": 2.34, "Si88": 2.352}, "bond_angles_degrees": [104.7, 107.6, 108.5, 109.9, 110.7, 115.1], "iao_charge": 0.09, "iao_charge_in_the_clean_stack": 0.01}, {"atom": "Si95", "bonds_angstrom": {"H237": 1.5, "Si101": 2.345, "Si86": 2.39, "Si104": 2.416}, "bond_angles_degrees": [92.1, 96.5, 97.5, 114.8, 117.1, 125.3], "iao_charge": -0.04, "iao_charge_in_the_clean_stack": -0.12}], "distances_across_the_defect_angstrom": {"Si92–Si95": 4.0, "Si92–Si79": 4.11, "Si76–Si92": 4.19, "Si76–Si79": 4.25, "Si79–Si95": 4.34, "Si76–Si95": 4.51}, "new_bonds_angstrom": {"Si79–H236": 1.49, "Si92–H235": 1.5, "Si95–H237": 1.5}, "largest_move_of_a_host_atom_angstrom": {"within 5 Å": 0.38, "beyond": 0.1}, "localised_orbitals": [{"eV": 0.48, "spin": "both", "filling": 0.0, "share_on_the_near_atoms": 0.62, "largest_shares": {"Si76": 0.35}}], "included_correction_for_periodic_images_eV": 0.0}, {"charge": "0", "net_spin_moment_mu_B": 1, "atoms": [{"atom": "H235", "bonds_angstrom": {"Si92": 1.501}, "iao_charge": -0.09}, {"atom": "H236", "bonds_angstrom": {"Si79": 1.482}, "iao_charge": -0.09}, {"atom": "H237", "bonds_angstrom": {"Si95": 1.499}, "iao_charge": -0.08}, {"atom": "Si76", "bonds_angstrom": {"Si82": 2.32, "Si69": 2.321, "Si68": 2.336}, "bond_angles_degrees": [109.7, 110.0, 115.2], "iao_charge": -0.04, "iao_charge_in_the_clean_stack": 0.0}, {"atom": "Si92", "bonds_angstrom": {"H235": 1.501, "Si103": 2.341, "Si100": 2.361, "Si84": 2.368}, "bond_angles_degrees": [92.7, 97.3, 110.4, 113.1, 117.6, 120.2], "iao_charge": 0.01, "iao_charge_in_the_clean_stack": -0.09}, {"atom": "Si79", "bonds_angstrom": {"H236": 1.482, "Si71": 2.329, "Si88": 2.337, "Si72": 2.344}, "bond_angles_degrees": [105.5, 107.0, 108.1, 110.2, 111.0, 114.4], "iao_charge": 0.1, "iao_charge_in_the_clean_stack": 0.01}, {"atom": "Si95", "bonds_angstrom": {"H237": 1.499, "Si101": 2.346, "Si86": 2.397, "Si104": 2.414}, "bond_angles_degrees": [91.5, 96.8, 97.5, 114.4, 117.7, 125.3], "iao_charge": -0.05, "iao_charge_in_the_clean_stack": -0.12}], "distances_across_the_defect_angstrom": {"Si92–Si95": 3.99, "Si76–Si92": 4.0, "Si76–Si79": 4.02, "Si92–Si79": 4.1, "Si76–Si95": 4.27, "Si79–Si95": 4.32}, "new_bonds_angstrom": {"Si79–H236": 1.48, "Si92–H235": 1.5, "Si95–H237": 1.5}, "largest_move_of_a_host_atom_angstrom": {"within 5 Å": 0.23, "beyond": 0.07}, "hirshfeld_spins": {"Si76": 0.49}, "hyperfine_couplings_MHz": [{"atom": "Si76", "isotope": "Si-29", "isotropic": -283.3, "principal_values": [-414.8, -217.8, -217.4]}, {"atom": "Si58", "isotope": "Si-29", "isotropic": -28.8, "principal_values": [-39.3, -24.0, -23.0]}, {"atom": "Si59", "isotope": "Si-29", "isotropic": -27.6, "principal_values": [-37.2, -23.2, -22.3]}, {"atom": "Si92", "isotope": "Si-29", "isotropic": -24.4, "principal_values": [-33.2, -20.2, -19.8]}], "localised_orbitals": [{"eV": 0.07, "spin": "up", "filling": 1.0, "share_on_the_near_atoms": 0.52, "largest_shares": {"Si76": 0.23, "Si58": 0.04, "Si73": 0.04, "Si69": 0.04}}, {"eV": 1.32, "spin": "down", "filling": 0.0, "share_on_the_near_atoms": 0.62, "largest_shares": {"Si76": 0.3, "Si69": 0.05}}], "included_correction_for_periodic_images_eV": 0.0, "near_atoms_angstrom": {"H235": [-1.03, -0.34, 0.24], "H236": [0.6, -0.58, -0.74], "H237": [0.46, 0.85, 0.61], "Si92": [-1.44, -1.3, 1.31], "Si76": [-1.41, 1.42, -1.61], "Si95": [1.43, 1.46, 1.58], "Si79": [1.41, -1.45, -1.62], "Si103": [0.44, -2.22, 2.36], "Si104": [2.16, -0.59, 2.62], "Si100": [-2.48, 0.39, 2.59], "Si101": [-0.28, 2.67, 2.63], "Si86": [2.69, 2.71, -0.03], "O105": [-1.34, 1.5, 3.27], "Si84": [-2.75, -2.73, -0.05], "Si82": [-2.72, 2.75, -0.25], "Si88": [2.72, -2.81, -0.24], "Si68": [-2.76, -0.04, -2.84], "Si69": [0.02, 2.74, -2.88], "Si72": [2.75, 0.01, -2.88], "Si71": [-0.04, -2.76, -2.89], "Si91": [-4.04, 1.4, 1.12], "Si90": [-1.51, 4.1, 1.25], "Si75": [-4.11, -1.39, -1.44]}}, {"charge": "−1", "net_spin_moment_mu_B": 0, "atoms": [{"atom": "H235", "bonds_angstrom": {"Si76": 1.473}, "iao_charge": -0.07}, {"atom": "H236", "bonds_angstrom": {"Si79": 1.485}, "iao_charge": -0.07}, {"atom": "H237", "bonds_angstrom": {"Si95": 1.507}, "iao_charge": -0.07}, {"atom": "Si76", "bonds_angstrom": {"H235": 1.473, "Si82": 2.322, "Si69": 2.325, "Si68": 2.342}, "bond_angles_degrees": [106.3, 107.0, 107.3, 109.3, 110.6, 115.9], "iao_charge": 0.1, "iao_charge_in_the_clean_stack": 0.0}, {"atom": "Si92", "bonds_angstrom": {"Si100": 2.299, "Si103": 2.328, "Si84": 2.349}, "bond_angles_degrees": [109.5, 113.2, 113.4], "iao_charge": -0.38, "iao_charge_in_the_clean_stack": -0.09}, {"atom": "Si79", "bonds_angstrom": {"H236": 1.485, "Si88": 2.324, "Si71": 2.332, "Si72": 2.35}, "bond_angles_degrees": [102.3, 107.0, 110.9, 111.0, 111.6, 113.3], "iao_charge": 0.1, "iao_charge_in_the_clean_stack": 0.01}, {"atom": "Si95", "bonds_angstrom": {"H237": 1.507, "Si101": 2.347, "Si86": 2.4, "Si104": 2.408}, "bond_angles_degrees": [90.0, 93.0, 101.5, 113.1, 118.5, 126.2], "iao_charge": -0.06, "iao_charge_in_the_clean_stack": -0.12}], "distances_across_the_defect_angstrom": {"Si92–Si95": 3.76, "Si76–Si92": 3.83, "Si92–Si79": 3.86, "Si76–Si79": 4.08, "Si79–Si95": 4.3, "Si76–Si95": 4.34}, "new_bonds_angstrom": {"Si76–H235": 1.47, "Si79–H236": 1.49, "Si95–H237": 1.51}, "largest_move_of_a_host_atom_angstrom": {"within 5 Å": 0.23, "beyond": 0.08}, "localised_orbitals": [{"eV": 0.55, "spin": "both", "filling": 1.0, "share_on_the_near_atoms": 0.78, "largest_shares": {"Si92": 0.38, "Si100": 0.09}}], "included_correction_for_periodic_images_eV": 0.04}], "hydrogen's_vibrations_in_r²SCAN": {"charge": "0", "stretches_with_only_that_bond's_atoms_moving_per_cm": [{"bond": "Si95–H237", "length_angstrom": 1.498, "with_H": {"harmonic": 2131, "anharmonic_fundamental": 2052}, "with_D": {"harmonic": 1533, "anharmonic_fundamental": 1493}}], "harmonic_modes_of_its_H_with_all_other_atoms_held_per_cm": [541, 555, 601, 616, 665, 687, 2014, 2099, 2196], "their_zero_point_energy_eV": {"H": 0.618, "D": 0.437}}, "higher_forms_with_the_passivant": {"charge +1": {"r²SCAN": [{"eV_higher": 0.08, "net_spin_moment_mu_B": 0, "new_bonds_angstrom": {"Si76–H235": 1.49, "Si92–H236": 1.48, "Si95–H237": 1.49}}, {"eV_higher": 0.49, "net_spin_moment_mu_B": 0, "new_bonds_angstrom": {"Si76–H235": 1.51, "Si79–H236": 1.48, "Si95–H237": 1.49}}, {"eV_higher": 0.57, "net_spin_moment_mu_B": 0, "new_bonds_angstrom": {"Si76–H235": 1.5, "Si79–H237": 1.48, "Si92–H236": 1.49}}, {"eV_higher": 0.97, "net_spin_moment_mu_B": 0, "new_bonds_angstrom": {"Si76–Si92": 2.57, "Si79–H236": 1.49, "Si84–H235": 1.59, "Si92–H237": 1.8, "Si95–H237": 1.58}, "broken_bonds_angstrom": {"Si84–Si92": 3.33}}]}, "charge 0": {"HSE06": [{"eV_higher": 0.05, "net_spin_moment_mu_B": 1, "new_bonds_angstrom": {"Si76–H235": 1.48, "Si79–H236": 1.48, "Si95–H237": 1.5}}], "r²SCAN": [{"eV_higher": 0.06, "net_spin_moment_mu_B": 1, "new_bonds_angstrom": {"Si76–H235": 1.48, "Si79–H236": 1.48, "Si95–H237": 1.5}}, {"eV_higher": 0.09, "net_spin_moment_mu_B": 1, "new_bonds_angstrom": {"Si76–H235": 1.48, "Si92–H236": 1.48, "Si95–H237": 1.49}}, {"eV_higher": 1.55, "net_spin_moment_mu_B": 1, "new_bonds_angstrom": {"Si79–H236": 1.49, "Si84–H235": 1.58, "Si92–H235": 1.78, "Si95–H237": 1.58}, "broken_bonds_angstrom": {"Si84–Si92": 3.19}}]}, "charge −1": {"HSE06": [{"eV_higher": 0.03, "net_spin_moment_mu_B": 0, "new_bonds_angstrom": {"Si79–H236": 1.48, "Si92–H235": 1.51, "Si95–H237": 1.5}}], "r²SCAN": [{"eV_higher": 0.03, "net_spin_moment_mu_B": 0, "new_bonds_angstrom": {"Si76–H235": 1.48, "Si79–H237": 1.48, "Si92–H236": 1.48}}, {"eV_higher": 0.15, "net_spin_moment_mu_B": 0, "new_bonds_angstrom": {"Si76–H235": 1.48, "Si92–H236": 1.48, "Si95–H237": 1.49}}]}}, "charges_tried_and_not_held_with_the_passivant": {"r²SCAN": {"+3": "a hole lay in the stack's own filled states, wholly or in part", "+2": "a hole lay in the stack's own filled states, wholly or in part"}}, "run_times": ["r²SCAN relaxation in our DFT code, 30 runs (233 to 235 atoms): 93 to 1,264 s each on 16 vCPUs (AMD EPYC, AMD EPYC 9755, Intel Xeon, Intel Xeon 6975P-C, Intel Xeon Platinum 8259CL).", "search of the defect's forms with the learned potential PET-MAD, 6 runs (233 to 236 atoms): 334 to 474 s each on 16 vCPUs (AMD EPYC).", "r²SCAN single point with a search for lower states in our DFT code, 6 runs (234 to 235 atoms): 191 to 1,253 s each on 16 vCPUs (AMD EPYC, AMD EPYC 9755, Intel Xeon, Intel Xeon 6975P-C).", "r²SCAN rough single points on the proposed forms in our DFT code, 16 runs (233 to 236 atoms): 39 to 583 s each on 16 vCPUs (AMD EPYC, AMD EPYC 9755, Intel Xeon, Intel Xeon 6975P-C).", "r²SCAN relaxation in our DFT code, 104 runs (233 to 236 atoms): 12 to 56 s each on one H100.", "relaxations with a learned potential, and not DFT, 20 runs (233 to 236 atoms): 5 to 18 s each on one shared H100.", "r²SCAN single point with a search for lower states in our DFT code, 7 runs (233 to 236 atoms): 15 to 22 s each on one H100.", "HSE06 relaxation in our DFT code, 4 runs (234 to 235 atoms): 419 to 1,246 s each on 16 vCPUs (AMD EPYC, AMD EPYC 9755).", "HSE06 single point with a search for lower states in our DFT code (234 atoms): 46 s on one H200.", "HSE06 relaxation in our DFT code, 9 runs (233 to 236 atoms): 18 to 31 s each on one H100.", "HSE06 single point with a search for lower states in our DFT code, 5 runs (233 to 236 atoms): 44 to 49 s each on one H100.", "HISS single point with a search for lower states in our DFT code, 6 runs (233 to 236 atoms): 58 to 94 s each on one H100.", "TASK single point with a search for lower states in our DFT code, 5 runs (233 to 236 atoms): 15 to 23 s each on one H100.", "TASK single point with a search for lower states in our DFT code (234 atoms): 209 s on 16 vCPUs (AMD EPYC).", "r²SCAN displacements of hydrogen in our DFT code (236 atoms): 3,082 s on 16 vCPUs (AMD EPYC 9755).", "HSE06 single point with a search for lower states in our DFT code, 3 runs (235 atoms): 846 to 2,137 s each on 32 vCPUs (AMD EPYC, Intel Xeon)."]}